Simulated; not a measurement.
{"material": "amorphous Ti₀.₇Hf₀.₃O₂ on Ge", "family": "amorphous insulators on silicon, germanium and other cubic channels", "design": {"channel": "Ge", "host": "Ti", "guest": "Hf", "share": 0.3, "nitrogen": 0}, "what": "one cell of amorphous Ti₀.₇Hf₀.₃O₂", "formula": "Hf10Ti24O68", "method": "Quenched from the melt with the learned potential PET-MAD, which also gave the vibrations, and relaxed with its cell in r²SCAN (our DFT code). The gap with vibrations is from one snapshot, so its difference from the gap at rest is noisy. A gap is at Γ. It passes over one filled level for every 20 anions, and up to as many empty ones that are spread over fewer than ten atoms. The number of empty levels that are passed over is 0 in r²SCAN, 0 in HSE06, and in dielectric-dependent PBE0 0 at rest and 2 in the snapshot. So those four gaps may not all end on the same level. With no empty level passed over in each, and the same filled ones, the gaps would be 3.17, 4.34, 4.78 and 4.40 eV. Our DFT code is version 0.2.0, and VASP is version 6.6.1, in our patched build r10. PET-MAD gives forces in two ways, as the gradient of its energy and by a quicker direct prediction, which needn't agree with it. This cell was quenched with the gradient, and the glasses in the method's own check against measurements with the direct forces. The optical permittivity is from r²SCAN in VASP.", "check_against_measurements": {"summary": "This method failed its check, against internal photoemission from one group on 12 channels and photoemission from seven groups on silicon. Between channels, a change in the insulator's conduction edge over the channel's valence edge was 0.68 eV off (root mean square), where 0.5 was allowed and predicting no change gives 0.70. A change of insulator was 0.69 eV off for electrons, against 0.64, and 0.87 for holes, against 0.92. Without silica, both were about twice as far off as predicting no change. Against internal photoemission, the conduction edges of insulators other than silica lay 0.5 eV too low on silicon, on average, and 0.5 eV too high on germanium. Barriers for holes were 0.7 eV too high on average, and Al₂O₃'s and HfO₂'s on silicon 0.9 to 2.3 eV too high. Nine of the alloy channels weren't compared, SiGe among them. The channel's gap, which the barrier for electrons subtracts, is unchecked, as are the density, the permittivity and the bonds.", "properties": {}}, "caveats": ["By our own rule, a cell is partly crystallised if its cations' strongest Bragg peak is over half a perfect crystal's. Glassy ones have 0.15 to 0.4 of it, and some lie between.", "The hybrid's gaps of these glasses can miss those of real films by about 2 eV either way. Silica's is 9.9 eV against a measured 8.9 (Afanas'ev and Stesmans, 2000)."], "quench_ps": 13.8, "partly_crystallised": false, "density_g_cm3": 5.087, "optical_permittivity_zz": 4.631, "gap_ev": {"r2scan": 3.166, "hse06": 4.338, "dielectric_dependent_pbe0": 4.778, "dielectric_dependent_pbe0_with_vibrations": 4.744}, "cations": {"Hf": {"anions_around": 6.3, "median_bond_angstrom": 2.1}, "Ti": {"anions_around": 5.417, "median_bond_angstrom": 1.942}}, "largest_force_left_ev_angstrom": 0.063, "structure_from_learned_potential": {"lattice_angstrom": [[11.024, 0.0, 0.0], [0.0, 11.024, 0.0], [0.0, 0.0, 11.024]], "sites_fractional": [["O", 0.6576, 0.1917, 0.9713], ["O", 0.0509, 0.8769, 0.6737], ["O", 0.6735, 0.7618, 0.0157], ["O", 0.9084, 0.6186, 0.054], ["Ti", 0.7153, 0.0202, 0.5633], ["Ti", 0.0316, 0.0517, 0.6418], ["O", 0.9605, 0.6922, 0.5014], ["Ti", 0.0018, 0.7071, 0.9528], ["O", 0.1831, 0.8647, 0.4597], ["O", 0.2753, 0.2631, 0.2275], ["Hf", 0.3655, 0.3602, 0.7174], ["O", 0.1942, 0.2608, 0.0266], ["Ti", 0.3202, 0.0768, 0.8187], ["O", 0.7231, 0.7902, 0.7496], ["O", 0.6569, 0.9836, 0.3932], ["Hf", 0.6176, 0.1488, 0.3255], ["Ti", 0.3011, 0.693, 0.1369], ["Ti", 0.2137, 0.8673, 0.6417], ["O", 0.9342, 0.3492, 0.5761], ["Ti", 0.644, 0.4487, 0.2526], ["O", 0.4099, 0.6332, 0.0037], ["Ti", 0.9202, 0.3562, 0.7379], ["O", 0.8058, 0.3968, 0.1012], ["Hf", 0.8883, 0.7757, 0.6483], ["O", 0.7394, 0.7367, 0.5274], ["O", 0.0102, 0.1138, 0.4943], ["O", 0.4823, 0.21, 0.426], ["O", 0.3983, 0.1138, 0.986], ["O", 0.4539, 0.1373, 0.7537], ["O", 0.9884, 0.1657, 0.7571], ["O", 0.7181, 0.2939, 0.2815], ["O", 0.498, 0.7354, 0.7895], ["O", 0.3803, 0.3802, 0.9814], ["Hf", 0.1986, 0.4461, 0.9666], ["O", 0.5479, 0.341, 0.7495], ["O", 0.6977, 0.0756, 0.1626], ["O", 0.2902, 0.504, 0.8162], ["O", 0.4864, 0.7175, 0.5038], ["O", 0.5209, 0.3697, 0.1485], ["O", 0.2388, 0.101, 0.4002], ["Ti", 0.0896, 0.1988, 0.8955], ["Ti", 0.1689, 0.4636, 0.2882], ["Hf", 0.0831, 0.7285, 0.3663], ["Hf", 0.3998, 0.561, 0.4437], ["O", 0.8474, 0.502, 0.7505], ["O", 0.1649, 0.0369, 0.1845], ["O", 0.1523, 0.6336, 0.9472], ["Ti", 0.5451, 0.8613, 0.4216], ["O", 0.7534, 0.1649, 0.4762], ["Ti", 0.3247, 0.2476, 0.4223], ["Ti", 0.3809, 0.2488, 0.0992], ["O", 0.3102, 0.4143, 0.3767], ["O", 0.2494, 0.5296, 0.1445], ["O", 0.1643, 0.0413, 0.9254], ["O", 0.3934, 0.4951, 0.6017], ["O", 0.1884, 0.8074, 0.2186], ["O", 0.0783, 0.3251, 0.3453], ["O", 0.4104, 0.9296, 0.3608], ["Ti", 0.6207, 0.8219, 0.8763], ["Hf", 0.0937, 0.2177, 0.1824], ["O", 0.2433, 0.2311, 0.8081], ["O", 0.624, 0.5026, 0.9142], ["O", 0.2281, 0.6154, 0.3817], ["Hf", 0.8034, 0.2159, 0.102], ["O", 0.5564, 0.4912, 0.3765], ["O", 0.054, 0.3728, 0.8609], ["O", 0.0581, 0.4084, 0.1301], ["O", 0.8618, 0.9541, 0.599], ["Hf", 0.3176, 0.7069, 0.8438], ["Ti", 0.1625, 0.9286, 0.0517], ["O", 0.9708, 0.1835, 0.0234], ["O", 0.6571, 0.7656, 0.3059], ["O", 0.9165, 0.7822, 0.2942], ["O", 0.9218, 0.1836, 0.2477], ["O", 0.1966, 0.0463, 0.6607], ["O", 0.2831, 0.8185, 0.0055], ["Ti", 0.2503, 0.9603, 0.3328], ["O", 0.6939, 0.0903, 0.7075], ["O", 0.2359, 0.7113, 0.6808], ["Ti", 0.5983, 0.7184, 0.6368], ["O", 0.7658, 0.2991, 0.7821], ["Ti", 0.8106, 0.6959, 0.3749], ["O", 0.0214, 0.8582, 0.0187], ["O", 0.0319, 0.5671, 0.2885], ["O", 0.6275, 0.562, 0.6547], ["O", 0.5166, 0.9007, 0.1247], ["O", 0.6051, 0.5765, 0.1432], ["Ti", 0.5822, 0.7494, 0.1588], ["Ti", 0.6849, 0.456, 0.7708], ["Ti", 0.6156, 0.1879, 0.8075], ["Ti", 0.556, 0.0472, 0.0604], ["O", 0.9459, 0.7132, 0.8061], ["Hf", 0.9159, 0.2446, 0.4284], ["O", 0.2916, 0.2777, 0.5758], ["O", 0.797, 0.5439, 0.2975], ["O", 0.3145, 0.898, 0.7816], ["O", 0.5779, 0.9068, 0.5826], ["O", 0.4833, 0.1432, 0.1898], ["Ti", 0.5082, 0.4936, 0.0264], ["O", 0.4254, 0.7019, 0.2373], ["Ti", 0.9167, 0.5035, 0.1634], ["O", 0.5882, 0.9782, 0.9016]]}, "structure_after_r2scan": {"lattice_angstrom": [[10.686, -0.015, -0.486], [-0.015, 11.288, -0.129], [-0.486, -0.129, 10.906]], "sites_fractional": [["O", 0.659, 0.1936, 0.9558], ["O", 0.0615, 0.8813, 0.6878], ["O", 0.6812, 0.7571, 0.02], ["O", 0.8798, 0.6004, 0.0436], ["Ti", 0.717, 0.014, 0.5593], ["Ti", 0.0243, 0.0519, 0.637], ["O", 0.9769, 0.6924, 0.5043], ["Ti", 0.9846, 0.6957, 0.9643], ["O", 0.1752, 0.8772, 0.4577], ["O", 0.2899, 0.2809, 0.232], ["Hf", 0.3413, 0.3709, 0.7401], ["O", 0.1984, 0.2576, 0.0301], ["Ti", 0.3194, 0.0775, 0.8089], ["O", 0.7458, 0.7898, 0.7549], ["O", 0.6341, 0.9863, 0.3863], ["Hf", 0.6188, 0.1553, 0.3317], ["Ti", 0.2893, 0.6937, 0.1384], ["Ti", 0.2198, 0.8756, 0.6408], ["O", 0.935, 0.3618, 0.571], ["Ti", 0.6512, 0.4472, 0.2694], ["O", 0.4293, 0.6511, 0.0156], ["Ti", 0.9082, 0.3671, 0.7294], ["O", 0.8024, 0.3833, 0.1164], ["Hf", 0.9092, 0.7678, 0.6554], ["O", 0.7515, 0.7126, 0.5353], ["O", 0.0078, 0.1171, 0.4932], ["O", 0.4816, 0.2048, 0.4331], ["O", 0.3983, 0.1158, 0.9775], ["O", 0.4549, 0.1258, 0.7451], ["O", 0.9773, 0.169, 0.7445], ["O", 0.7312, 0.3038, 0.3226], ["O", 0.51, 0.7396, 0.7857], ["O", 0.3766, 0.3812, 0.9659], ["Hf", 0.1874, 0.4501, 0.9843], ["O", 0.5264, 0.3415, 0.7454], ["O", 0.6986, 0.0909, 0.1657], ["O", 0.2629, 0.5359, 0.8444], ["O", 0.4808, 0.7221, 0.4936], ["O", 0.5286, 0.3672, 0.1476], ["O", 0.2104, 0.1179, 0.365], ["Ti", 0.0851, 0.1992, 0.8893], ["Ti", 0.1886, 0.46, 0.2932], ["Hf", 0.0993, 0.7202, 0.374], ["Hf", 0.4179, 0.5503, 0.4854], ["O", 0.8277, 0.5074, 0.7466], ["O", 0.1622, 0.0284, 0.1597], ["O", 0.1268, 0.6222, 0.0195], ["Ti", 0.5315, 0.8518, 0.3939], ["O", 0.7651, 0.1509, 0.4788], ["Ti", 0.3196, 0.2469, 0.4306], ["Ti", 0.3839, 0.2534, 0.0967], ["O", 0.3269, 0.4115, 0.4018], ["O", 0.2831, 0.5227, 0.157], ["O", 0.1499, 0.0384, 0.9042], ["O", 0.3574, 0.5069, 0.6379], ["O", 0.1847, 0.8008, 0.2238], ["O", 0.0917, 0.3303, 0.3517], ["O", 0.3911, 0.9405, 0.3553], ["Ti", 0.6396, 0.8237, 0.8768], ["Hf", 0.1079, 0.2115, 0.1912], ["O", 0.2334, 0.2299, 0.8077], ["O", 0.6123, 0.505, 0.9081], ["O", 0.2516, 0.6118, 0.3916], ["Hf", 0.8093, 0.2107, 0.0904], ["O", 0.5664, 0.4914, 0.3892], ["O", 0.0435, 0.3728, 0.8617], ["O", 0.0649, 0.4032, 0.1314], ["O", 0.8673, 0.9427, 0.5915], ["Hf", 0.3316, 0.7116, 0.8373], ["Ti", 0.1477, 0.9277, 0.0224], ["O", 0.9719, 0.18, 0.0168], ["O", 0.6605, 0.7648, 0.3043], ["O", 0.9243, 0.7705, 0.2921], ["O", 0.9316, 0.1832, 0.2456], ["O", 0.2011, 0.0493, 0.6547], ["O", 0.2626, 0.8064, 0.9935], ["Ti", 0.2292, 0.9634, 0.3229], ["O", 0.6954, 0.0828, 0.7046], ["O", 0.2465, 0.7208, 0.6681], ["Ti", 0.612, 0.7266, 0.6267], ["O", 0.7501, 0.3068, 0.7562], ["Ti", 0.8181, 0.6933, 0.3738], ["O", 0.9982, 0.8552, 0.0035], ["O", 0.0481, 0.5645, 0.2824], ["O", 0.5926, 0.5615, 0.6364], ["O", 0.5224, 0.9025, 0.1196], ["O", 0.6104, 0.573, 0.154], ["Ti", 0.5741, 0.7426, 0.1443], ["Ti", 0.6622, 0.4607, 0.7582], ["Ti", 0.6149, 0.1919, 0.7906], ["Ti", 0.5535, 0.0442, 0.0579], ["O", 0.9851, 0.6865, 0.8027], ["Hf", 0.9142, 0.2526, 0.422], ["O", 0.2924, 0.2776, 0.5857], ["O", 0.8111, 0.5421, 0.3019], ["O", 0.3255, 0.9035, 0.7884], ["O", 0.5898, 0.8909, 0.5679], ["O", 0.478, 0.1429, 0.188], ["Ti", 0.5091, 0.496, 0.0282], ["O", 0.4267, 0.7338, 0.2393], ["Ti", 0.9191, 0.4995, 0.162], ["O", 0.6019, 0.9724, 0.909]]}, "run_times": ["r²SCAN and HSE06 on the channel's crystal in our DFT code (8 atoms): 44 s on 16 vCPUs (Intel Xeon).", "melt and quench of the insulator on the channel with PET-MAD, 10 runs (233 atoms): 431 to 1,116 s each on 16 vCPUs (AMD EPYC, Intel Xeon).", "r²SCAN relaxation of the stack in our DFT code, 10 runs (233 atoms): 306 to 516 s each on 16 vCPUs (AMD EPYC, Intel Xeon).", "melt, quench and vibrations of the glass with PET-MAD, on its energy's gradient, 6 runs (102 atoms): 4,078 to 4,319 s each on 4 vCPUs (AMD EPYC).", "r²SCAN relaxation of the glass in our DFT code, 6 runs (102 atoms): 180 to 432 s each on 16 vCPUs (AMD EPYC).", "levels of the glass in our DFT code, once with HSE06 and twice with dielectric-dependent PBE0, 6 runs (102 atoms): 377 to 1,117 s each on 16 vCPUs (AMD EPYC, Intel Xeon)."]}